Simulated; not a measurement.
{"step": "MoOF2* → MoF2* + O*", "face": "Mo(321)", "about": "Part of a network of reactions for the thermal atomic layer deposition of Mo on itself. The slab was cut from the crystal at rev-vdW-DF2's lattice (a = 3.149 Å), and is 8.2 Å thick, with its lowest 45% of atoms held. It has narrow (110) terraces, between close-packed steps. In rev-vdW-DF2's tests of this slab with Cl, CO and an adatom, a finer k-mesh than the energies' moved an energy of adsorption by up to 0.02 eV (0.9%), a wider cell (where the site was the same) by 0.010 eV (0.5%), and more held layers by 0.007 eV (0.4%), where the percentages are of those energies' mean size.", "method": "Plane-wave PAW DFT in our DFT code. rev-vdW-DF2 made the structures and vibrations, from starts that learned potentials proposed, and r²SCAN+rVV10, optB88-vdW and RPBE are single points on those structures. optB88-vdW is close kin to rev-vdW-DF2, so their agreement shows little, and RPBE has no dispersion, so it binds large fragments too weakly. A star marks what is adsorbed. Each fragment is alone in its cell on a clean face, where a film that grows is crowded and rough. Energies are electronic, with no zero-point energy unless they say so. The slab is Mo66, with its lowest 30 atoms held, in a cell of 1.11 nm² by 25 Å, with a dipole correction. Its k-mesh is 2×2 shifted for structures and 3×3 for energies, which are extrapolated from a Gaussian smearing of 0.2 eV. Each energy had a search for lower electronic states. rev-vdW-DF2's also tested for a magnet, and the other methods have spin only where it found one. Wavenumbers are with the slab held still, so by the reduced mass the stretch of a bond to one of its atoms is too low, by up to about half where that atom is much the lighter. Reactants and products are each at their lowest found, and apart, from runs that aren't among those timed here. Atoms count as bonded within 1.22 times the sum of their covalent radii plus 0.1 Å, and hollows of different stacking aren't told apart.", "search": "The learned potential PET-MAD began 18 scans and 40 guesses with the bonds half made, and refined the lowest, which it also tried at 24 other places. Another learned potential climbed from 32 copies of the lowest tops. DFT tried 2 of the lowest paths, and a lower one may exist. Moves between sites and conformers are taken to be faster than the step. One calculator jumped between all these structures, which is the likely cause of any warning on its trajectory's energy.", "known_errors": ["Against 15 barriers of small molecules on Ru, Rh, Ir and NiAl, derived from measurements (three are those of functionals that match molecular beams, one of them RPBE), the mean absolute error was 0.41 eV (46% of the mean size) in rev-vdW-DF2, 0.50 (55%) in r²SCAN+rVV10, 0.35 (39%) in optB88-vdW and 0.16 (18%) in RPBE. On average rev-vdW-DF2 put the 7 from the gas 0.56 eV (77%) too low, the 5 splittings on the surface 0.29 eV (31%) too low and the 3 recombinations 0.28 eV (22%) too high. In rev-vdW-DF2, 29 differences between them of over 0.2 eV (0.87 on average) were 58% off, and 86% had the right sign. So rev-vdW-DF2 missed our pass mark (0.2 eV and 25%, with differences under 50% off and 85% right in sign). RPBE met it. Trends between faces are barely tested. No measured case had a halogen, a precursor or a large ligand, or was on Mo or a silicide.", "In all 26 whole reactions that were checked against tabulated enthalpies (of metal halides, carbonyls and RuO₄), all four methods put the way from the gaseous precursor to the film too far uphill, by a mean 1.6 to 1.9 eV a molecule (47% to 57% of the mean size). Their spread doesn't show this error, and how it's shared among the steps is unknown.", "A random 162 steps were searched again on PET-MAD alone, about three times as hard and from another seed. In rev-vdW-DF2 its top was over 0.1 eV lower (about 14% of a typical barrier) in 24, and that much higher in 11. Only 10 of the lower ones were converged saddles that lead to the products, and those were at most 0.5 eV lower.", "As a test of the program alone, VASP made r²SCAN+rVV10 single points on the same structures for 1099 steps of smaller fragments without spin. Its barriers differed from our DFT code's by a mean 0.004 eV (0.6% of their mean size), and by at most 0.03."], "outcome": "The top is a saddle that was converged on DFT's forces, with a negative curvature along its mode. DFT relaxations from its two sides gave the structures before and after it. Those could stop at 0.05 eV/Å, so either may be a shelf and no true minimum.", "top_above_the_reactants_eV": {"rev-vdW-DF2": 0.53, "r²SCAN+rVV10": 0.54, "optB88-vdW": 0.52, "RPBE": 0.43, "range": "0.11 eV, 22% of their mean size (0.02 eV without RPBE)"}, "reaction_energy_eV": {"rev-vdW-DF2": -0.18, "r²SCAN+rVV10": -0.23, "optB88-vdW": -0.17, "RPBE": -0.24, "range": "0.07 eV, 34% of their mean size (0.06 eV without RPBE)", "signs": "agree"}, "rates": {"about": "By transition-state theory, at kT/h over the highest in free energy of the top and the two sides, with no tunnelling, diffusion or count of equivalent paths. Where two fragments meet, a constant is per site, and is to be multiplied by both coverages. The adsorbate's atoms vibrate harmonically on a rigid slab, with imaginary modes and those under 50 cm⁻¹ raised to that, which understates the entropy of what is loosely bound.", "°C": [200, 300, 400], "forward": {"rev-vdW-DF2_zero_point_change_to_the_top_eV": -0.02, "rev-vdW-DF2_prefactor_over_the_top_at_300_°C_per_s": "6.1e+12", "log10_rate_constant_per_s": {"rev-vdW-DF2": [7.2, 8.2, 8.9], "r²SCAN+rVV10": [7.2, 8.2, 8.9], "optB88-vdW": [7.4, 8.4, 9.0], "RPBE": [8.3, 9.1, 9.7], "range": [1.1, 0.9, 0.8], "range_without_RPBE": [0.2, 0.2, 0.1]}}, "backward": {"rev-vdW-DF2_zero_point_change_to_the_top_eV": -0.01, "rev-vdW-DF2_prefactor_over_the_top_at_300_°C_per_s": "3.0e+12", "log10_rate_constant_per_s": {"rev-vdW-DF2": [4.9, 6.2, 7.2], "r²SCAN+rVV10": [4.4, 5.8, 6.8], "optB88-vdW": [5.2, 6.5, 7.4], "RPBE": [5.3, 6.6, 7.5], "range": [0.9, 0.8, 0.7], "range_without_RPBE": [0.8, 0.7, 0.6]}}}, "in_rev-vdW-DF2": {"apart": {"MoOF2*": "Mo to 6 Mo; F to 1 Mo (×2); O to 2 Mo", "MoF2*": "Mo to 6 Mo; F to 1 Mo (×2)", "O*": "O to 3 Mo"}, "along_the_path": {"before": {"eV_against_the_top_on_the_structures_mesh": -0.19, "parting_Mo1–O4_Å": 2.23, "bonded": "Mo to 6 Mo; F to 1 Mo (×2); O to 2 Mo"}, "top": {"eV_against_the_top_on_the_structures_mesh": 0.0, "parting_Mo1–O4_Å": 3.17, "bonded": "Mo to 6 Mo; F to 1 Mo (×2); O to 2 Mo"}, "after": {"eV_against_the_top_on_the_structures_mesh": -0.52, "parting_Mo1–O4_Å": 3.71, "bonded": "Mo to 6 Mo; F to 1 Mo (×2); O to 3 Mo"}}, "at_the_top": {"bonds_to_the_slab_Å": {"Mo1–Mo(s)": [2.47, 2.52, 2.9, 2.99, 3.06, 3.36], "F2–Mo(s)": [2.26], "F3–Mo(s)": [2.21], "O4–Mo(s)": [1.91, 2.0]}, "own_bonds_Å": {"Mo1–F2": 2.02, "Mo1–F3": 2.0}, "bader_charge_e": -1.69, "bader_charges_e": {"Mo1": 0.72, "F2": -0.7, "F3": -0.7, "O4": -1.02}, "work_function_eV": {"clean": 4.45, "with_it": 4.74}, "d_band_centre_of_the_bonded_atoms_when_clean_eV": -0.2, "largest_move_of_a_slab_atom_Å": 0.15, "wavenumbers_cm-1": "117i 97 123 159 172 194 223 243 367 424 483 557", "structure_Å": "Mo1 0.00 0.00 0.82; F2 0.24 -1.77 1.75; F3 -0.53 1.84 1.41; O4 -2.51 -1.86 1.35; Mo(s) -1.12 0.11 -1.43; Mo(s) 0.93 -1.79 -1.48; Mo(s) 1.85 0.65 -0.68; Mo(s) -0.15 2.62 -0.61; Mo(s) -3.22 -0.62 0.09; Mo(s) -1.10 -2.59 0.13"}}, "run_times": ["a search for a fragment's poses with the learned potential PET-MAD (70 atoms): 345 s on 16 vCPUs (AMD EPYC).", "a search for a step's saddles with the learned potential PET-MAD (70 atoms): 756 s on 16 vCPUs (Intel Xeon).", "rev-vdW-DF2 search for a saddle and its ends in our DFT code, with the learned potential PET-MAD choosing the steps (70 atoms): 599 s on 16 vCPUs (AMD EPYC).", "rev-vdW-DF2 relaxation of a slab in our DFT code (66 atoms): 29 s on 16 vCPUs (AMD EPYC).", "rev-vdW-DF2 single point on a slab in our DFT code, with a search for lower electronic states, 3 runs (66 to 70 atoms): 16 to 463 s each on 16 vCPUs (AMD EPYC, Intel Xeon).", "r²SCAN+rVV10 single point on a slab in our DFT code, with a search for lower electronic states, 2 runs (66 to 70 atoms): 117 to 328 s each on 16 vCPUs (AMD EPYC, Intel Xeon).", "optB88-vdW single point on a slab in our DFT code, with a search for lower electronic states, 2 runs (66 to 70 atoms): 36 to 61 s each on 16 vCPUs (AMD EPYC).", "RPBE single point on a slab in our DFT code, with a search for lower electronic states, 2 runs (66 to 70 atoms): 34 to 182 s each on 16 vCPUs (AMD EPYC, Intel Xeon).", "searches for saddles and their ends with a learned potential, and not DFT (70 atoms): 19 s on one shared H100.", "rev-vdW-DF2 force constants of an adsorbate by finite differences in our DFT code (70 atoms): 350 s on 16 vCPUs (AMD EPYC)."]}